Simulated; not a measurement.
{"formula": "ZnTe", "space_group": "F-43m", "property": "point defect", "of": {"defect": "interstitial H"}, "method": {"name": "HSE06 supercell at one k-point, with the atoms relaxed from where r²SCAN+rVV10 left them after a search in PBEsol, and corrected for its size, with r²SCAN+rVV10's changes of energy in a larger supercell of 128 atoms", "program": "VASP 6.6.1, with our DFT code for the band gap and the permittivities, and pydefect 0.10.1 for the correction", "known_error": "Hydrogen's levels were 0.09 eV from measured ones on average in eight semiconductors; those tests had no larger supercell and no relaxation in the hybrid."}, "notes": ["Charges from +1 to −3 were calculated, in a supercell of 54 atoms whose images lie 12.9 Å apart. There, at one mean-value k-point, away from Γ, VASP relaxed 17 defect structures with PBEsol, and then, with r²SCAN+rVV10, the best at each charge that the defect held. A relaxation stops, often at its first step in the second functional, once it is predicted to gain under 4 meV more in the first or 8 meV in the second, and that gain is counted. One that runs out of steps may have up to 50 meV left. The size correction (after Kumagai and Oba) uses a static permittivity of 10.3.", "Only the nearest neighbours are listed, so longer bonds may be left out.", "The remaining notes are on the crystal's structure and ground state.", "The gap in r²SCAN+rVV10 is typically 20 to 30% too narrow, by our tests.", "With spin–orbit coupling a gap in r²SCAN+rVV10 is usually too narrow, so it needn't be nearer the real one than the gap without."], "structure": {"cell": {"a": 6.082}, "sites": [["Zn", "4a", 0, 0, 0], ["Te", "4c", 0.25, 0.25, 0.25]], "relaxed_in": "r²SCAN+rVV10", "starting_structure": "a measured one from the Crystallography Open Database"}, "values": {"host_band_gap_eV": 2.32, "stable_charges": [1, -1], "transition_levels": [{"charges": "+1/-1", "above_valence_band_eV": 1.15, "below_conduction_band_eV": 1.17}]}, "ground_state": {"method": "r²SCAN+rVV10", "program": "our DFT code", "energy_above_hull_meV_per_atom": 0, "magnetic_order": "none"}, "notes_on_the_results": {"notes": ["VASP then relaxed the perfect cell and five of the defect's structures in HSE06, on the same lattice but without dispersion forces. The perfect cell's atoms hardly moved. The valence-band top is the perfect cell's highest level, moved by r²SCAN's step from its k-point to the true top, and the gap of 2.3 eV is HSE06's by our DFT code. These values leave out spin–orbit coupling, which narrows the ground state's gap by 0.28 eV.", "With r²SCAN+rVV10, VASP also relaxed the states that are stable or nearly so in a larger supercell, of 128 atoms whose images lie 17.2 Å apart, and corrected them likewise. That changed their energies by +0.02 eV at +1, +0.04 eV at 0 and 0.00 eV at −1. HSE06 wasn't run in that cell, and its energies at those charges are given the same changes.", "As the Fermi level rises through the gap, the defect's charge goes from +1 to −1. (+1/−1) lies 1.15 eV above the valence-band top and 1.17 eV below the conduction-band bottom. It takes more than one electron at once (negative U), and there the charge 0 lies 0.52 eV higher.", "Counting from the valence-band top, the study from r²SCAN+rVV10's energies, in the same gap, has (+1/−1) at 1.02 eV.", "At a charge of +1, it has 1 Te at 1.69 Å and 1 Zn at 2.03 Å. At a charge of −1, it has 2 Zn at 1.73 to 1.77 Å, and 2 Zn atoms have moved 0.7 to 0.9 Å towards it.", "The defect's own relaxation in HSE06 gained 0.01 eV at +1, 0.00 eV at 0, 0.02 eV at −1 and 0.02 eV at −2.", "From H₂ gas at 1000 K and 1 bar, whatever else that would form, H⁺ costs 1.28 eV with the Fermi level at the valence-band top."]}, "run_times": {"this_property": ["Our DFT code, r²SCAN single point, 2 runs (2 atoms): 4 s (6×6×6 k-mesh) and 5 s (9×9×9 k-mesh) on 4 vCPUs (AMD EPYC).", "Our DFT code, r²SCAN single point with band energies, 3 runs (2 atoms): from 3 s (6×6×6 k-mesh, bands at 9 k-points) to 4 s (6×6×6 k-mesh, bands at 45 k-points) on 4 vCPUs (AMD EPYC), summing to 10 s.", "Our DFT code, HSE06 single point with band energies (2 atoms, 6×6×6 k-mesh, bands at 3 k-points): 14 s on 16 vCPUs (AMD EPYC).", "Our DFT code, r²SCAN DFPT Γ-point phonons, permittivity and Born charges with their ground state (2 atoms, 7×7×7 k-mesh, 7×7×7 k-mesh for the density and further k-points of its own for the field's response): 13 s on 4 vCPUs (AMD EPYC).", "pydefect, finite-size charge corrections, 32 runs: 1 to 4 s each on 4 vCPUs, summing to 83 s.", "Its runs, timed or not, include those on the perfect crystal, and the semilocal search for the defect's structures."]}}